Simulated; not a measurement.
{"material": "AlN with Lu on 33.3% of the cation sites, as a (0001) film at +3% biaxial strain", "series": ["AlN with 16 X on cation sites, in a cell of 48 formula units, as a film at +3% strain: the element X changes", "AlN with n Lu on cation sites, in a cell of 48 formula units, as a film at +3% strain: the number n changes", "AlN with 16 Lu on cation sites, in a cell of 48 formula units, as a film: the strain changes"], "method": "Plane-wave PAW DFT in our DFT code, with static nuclei, in a neutral periodic cell of 48 formula units, Al32Lu16N48. Structures were searched with the learned potential PET-MAD, which also proposed the steps, and relaxed on r²SCAN+rVV10's forces at the k-point (¼, ¼, ¼). Values in r²SCAN, PBEsol and LDA are each relaxed again in that functional, on its own lattice, and HSE06's are single points on the r²SCAN+rVV10 structures. Energies, gaps and charges are taken on four k-points that include Γ, after a search for lower electronic states, which also tries spin in the main method, and in the others if the gap is narrow. A gap is between the last filled and the first empty level there, a defect's included. The smooth cutoff is centred at 570 eV, or 510 eV in HSE06. The film is a bulk cell with no surfaces, whose plane is held at this strain from the same composition's stress-free wurtzite phase (positive is tensile). Its height is free. The cations are in one fixed quasi-random arrangement. Coordinations are Hoppe's effective ones, with their weighted bond lengths. The dopants' and vacancies' sites aren't searched again in the reversed state, so it can differ in energy. Uniform reversal is a climbing elastic band on which the columns of atoms along c are held in step. The atoms are otherwise free. A barrier is its top over the starting state. That top wasn't tested for a second unstable direction, so a lower way may lie beside it. The polarisation is half the charge that a reversal moves along c, by Berry phases. Those phases, and the images' and the reversed state's energies, are at (¼, ¼, ¼). The steepest slope is the field along c at which the band's own path would run downhill throughout. Nothing is relaxed in a field, so it only estimates the intrinsic coercive field. Real films switch by nuclei and moving walls, at lower fields. The free path holds no atoms, and its barrier depends on the cell's size. It was searched with PET-MAD, on which its way between the saddles rests. The other methods have only the saddle that is highest in the main one.", "known_errors": ["The checks against measurements give mean differences, for r²SCAN+rVV10 unless another method is named. Our marks were set beforehand. A value's is in brackets, and changes between compositions or stresses have to be within 50% of their size, with 80% going the right way.", "The polarisation, against the remanent one of AlScN, AlBN, AlYN, AlGdN, GaScN and ZnMgO films: 7% off on 15 values (mark 10%); the changes are 37% off; 6 of 6 go the right way. This met our marks.", "The steepest slope of a uniform reversal's energy against its polarisation, in stress-free cells, against alloy films' coercive fields: 4.0 times as large on 9 values (mark 50%). This missed our marks. In clamped AlScN it's 6 times. Films switch by nuclei and moving walls.", "That slope's relative changes, against those of coercive fields: the changes are 39% off; 12 of 14 go the right way. This met our marks.", "Barriers have no measured values. Other dopants weren't checked, nor the effects of vacancies.", "VASP's r²SCAN+rVV10 differs by 1% on 6 barriers (of 228 meV per formula unit on average).", "In undoped crystals, on 24 barriers (of 409 meV per formula unit on average), the differences from the RPA are 3% for r²SCAN+rVV10, 4% for r²SCAN, 8% for PBEsol, 4% for LDA and 2% for HSE06.", "The free path is searched twice, the second time harder, and the lower sound one is kept. ", "Our DFT code warns that the Berry phases' mesh is coarse, but 2×2×4 k-points changed 7 polarisations by 0.2% at most.", "Another quasi-random arrangement of the dopants changed 12 uniform barriers by 4% on average, and 19 meV per formula unit at most."], "starting_state": {"r²SCAN+rVV10": {"a_A": 3.411, "c_A": 4.932, "c_over_a": 1.446, "mean_u": 0.409, "least_and_most_buckling_of_a_column_A": [0.17, 0.59], "volume_per_cation_site_A3": 24.84, "by_element": {"Al": {"coordination": 3.9, "bond_A": 1.938, "bader_charge_e": 2.48}, "Lu": {"coordination": 4.2, "bond_A": 2.201, "bader_charge_e": 1.94}, "N": {"coordination": 3.6, "bond_A": 1.987, "bader_charge_e": -2.3}}, "mean_stress_in_the_plane_GPa": 7.6}, "gap_eV": {"r²SCAN+rVV10": 3.12, "HSE06": 3.87}}, "uniform_reversal": {"by the layered hexagonal structure": {"motion": "Each buckled layer flattens, and buckles the other way.", "barrier_meV_per_formula_unit": {"r²SCAN+rVV10": 154.6, "r²SCAN": 163.9, "PBEsol": 121.9, "LDA": 119.1, "HSE06": 171.3}, "polarisation_uC_per_cm2": {"r²SCAN+rVV10": 90.0, "r²SCAN": 90.8, "PBEsol": 87.4, "LDA": 87.8}, "steepest_slope_as_a_field_there_and_back_MV_per_cm": {"r²SCAN+rVV10": [16.9, 16.9], "r²SCAN": [17.6, 17.7], "PBEsol": [13.9, 13.9], "LDA": [14.0, 13.9]}, "reversed_state's_energy_meV_per_formula_unit": {"r²SCAN+rVV10": 1.4, "r²SCAN": 1.5, "PBEsol": 1.4, "LDA": 1.5}, "r²SCAN+rVV10": {"anions'_mean_travel_against_the_cations_A": 0.898, "effective_charge_of_an_anion_over_that_travel_e": -3.11, "images": {"charge_switched_uC_per_cm2": [0.0, 6.7, 15.6, 27.2, 42.7, 64.1, 90.3, 116.2, 137.6, 153.1, 164.5, 173.3, 180.1], "energy_meV_per_formula_unit": [0.0, 7.4, 28.5, 58.7, 96.1, 135.4, 154.1, 135.8, 96.8, 59.7, 29.9, 8.9, 1.4], "largest_force_left_eV_per_A": 0.04}}, "top": {"r²SCAN+rVV10": {"a_A": 3.411, "c_A": 4.534, "c_over_a": 1.329, "mean_u": 0.5004, "least_and_most_buckling_of_a_column_A": [-0.02, 0.02], "volume_per_cation_site_A3": 22.84, "by_element": {"Al": {"coordination": 3.9, "bond_A": 1.93, "bader_charge_e": 2.5}, "Lu": {"coordination": 4.6, "bond_A": 2.17, "bader_charge_e": 1.91}, "N": {"coordination": 3.8, "bond_A": 1.986, "bader_charge_e": -2.31}}, "mean_stress_in_the_plane_GPa": -8.1}, "gap_eV": {"r²SCAN+rVV10": 1.79, "HSE06": 2.57}}}}, "lowest_free_path_found": {"search": "PET-MAD relaxed 10 paths, towards 1 reversed state. The one that was kept, by its r²SCAN+rVV10 top, began as the route by the layered hexagonal structure, taken by single columns. It has 18 high summits in PET-MAD, of which r²SCAN+rVV10 refined 1.", "barrier_meV_per_formula_unit": {"r²SCAN+rVV10": 43.1, "r²SCAN": 40.4, "PBEsol": 41.5, "LDA": 43.9, "HSE06": 37.5}, "r²SCAN+rVV10": {"barrier_eV_per_cell": 2.07, "barrier_over_the_lowest_uniform_one": 0.28, "columns_at_the_top": {"under a fifth of the way": 9, "on their way": 1, "over four fifths of the way": 14}}, "top": {"r²SCAN+rVV10": {"a_A": 3.411, "c_A": 4.967, "c_over_a": 1.456, "mean_u": 0.5129, "least_and_most_buckling_of_a_column_A": [-0.61, 0.6], "volume_per_cation_site_A3": 25.02, "by_element": {"Al": {"coordination": 3.9, "bond_A": 1.929, "bader_charge_e": 2.48}, "Lu": {"coordination": 4.3, "bond_A": 2.206, "bader_charge_e": 1.95}, "N": {"coordination": 3.6, "bond_A": 1.98, "bader_charge_e": -2.31}}, "mean_stress_in_the_plane_GPa": 6.5}, "gap_eV": {"r²SCAN+rVV10": 2.89, "HSE06": 3.58}}}, "changes": {"from": "AlN with Lu on 33.3% of the cation sites, as a (0001) film at 0% biaxial strain", "the barrier to uniform reversal by the layered hexagonal structure, in meV per formula unit": {"r²SCAN+rVV10": -162.8, "r²SCAN": -160.1, "PBEsol": -157.8, "LDA": -163.9, "HSE06": -160.8, "methods_agree_on_the_sign": "yes"}, "the barrier on the lowest free path found, in meV per formula unit": {"r²SCAN+rVV10": -6.1, "r²SCAN": -4.4, "PBEsol": -8.2, "LDA": -9.3, "HSE06": -2.1, "methods_agree_on_the_sign": "yes"}, "the polarisation that reverses by the layered hexagonal structure, in μC/cm²": {"r²SCAN+rVV10": -19.2, "r²SCAN": -18.6, "PBEsol": -20.6, "LDA": -21.6, "methods_agree_on_the_sign": "yes"}}, "r²SCAN+rVV10_structure_at_the_top_by_the_layered_hexagonal_structure": {"cell_A": [[10.232, 0.0, 0.0], [0.0, 11.815, 0.0], [0.0, 0.0, 9.068]], "fractional_positions": {"Al": "0.9986 0.0204 0.9735; 0.1579 0.2491 0.9735; 0.9956 0.1607 0.2413; 0.9929 0.0088 0.4808; 0.1542 0.2490 0.4802; 0.9914 0.1706 0.7132; 0.1542 0.4134 0.7192; 0.9945 0.6775 0.2313; 0.1547 0.9284 0.2320; 0.9890 0.5005 0.4833; 0.9901 0.6696 0.7179; 0.1562 0.9253 0.7223; 0.3281 0.1672 0.2323; 0.5041 0.4071 0.2370; 0.5075 0.2453 0.4739; 0.3368 0.4922 0.9758; 0.5070 0.7374 0.9658; 0.5091 0.9179 0.2357; 0.5132 0.7499 0.4880; 0.5115 0.9105 0.7196; 0.8361 0.2487 0.9699; 0.6723 0.1591 0.2452; 0.6736 0.9969 0.4813; 0.8314 0.2467 0.4838; 0.6750 0.1616 0.7131; 0.8336 0.4132 0.7170; 0.6651 0.4976 0.9738; 0.8400 0.9248 0.2410; 0.6741 0.4982 0.4817; 0.8313 0.7551 0.4834; 0.6775 0.6670 0.7178; 0.8396 0.9232 0.7135", "Lu": "0.1600 0.4092 0.2278; 0.9956 0.4968 0.9652; 0.1625 0.7612 0.9763; 0.1554 0.7561 0.4765; 0.3371 0.9956 0.9810; 0.5062 0.2499 0.9896; 0.3400 0.0003 0.4756; 0.3261 0.1700 0.7259; 0.5120 0.4143 0.7254; 0.3384 0.6678 0.2249; 0.3339 0.4891 0.4778; 0.3342 0.6689 0.7277; 0.6715 0.0000 0.9757; 0.8302 0.4077 0.2323; 0.8271 0.7614 0.9700; 0.6722 0.6663 0.2338", "N": "0.9955 0.0057 0.2365; 0.1591 0.2286 0.2365; 0.9933 0.1679 0.4826; 0.1417 0.4097 0.4793; 0.9982 0.0095 0.7183; 0.1422 0.2569 0.7185; 0.9969 0.1777 0.9725; 0.1787 0.4071 0.9714; 0.9938 0.5221 0.2319; 0.1511 0.7646 0.2275; 0.9787 0.6596 0.4888; 0.1489 0.9341 0.4731; 0.9953 0.5008 0.7179; 0.1468 0.7637 0.7245; 0.9945 0.6694 0.9631; 0.1470 0.9381 0.9815; 0.3400 0.0001 0.2301; 0.5033 0.2413 0.2404; 0.3310 0.1860 0.4732; 0.5218 0.4047 0.4768; 0.3348 0.9819 0.7256; 0.5185 0.2357 0.7226; 0.3158 0.1750 0.9835; 0.5033 0.4279 0.9808; 0.3470 0.4840 0.2274; 0.5058 0.7657 0.2344; 0.3482 0.6735 0.4790; 0.5229 0.9083 0.4861; 0.3172 0.4863 0.7274; 0.5222 0.7508 0.7196; 0.3459 0.6554 0.9757; 0.5064 0.8906 0.9701; 0.6702 0.9980 0.2403; 0.8339 0.2290 0.2407; 0.6687 0.1603 0.4770; 0.8328 0.4116 0.4840; 0.6733 0.9999 0.7172; 0.8301 0.2493 0.7128; 0.6869 0.1726 0.9810; 0.8143 0.4054 0.9665; 0.6527 0.4890 0.2371; 0.8473 0.7678 0.2381; 0.6731 0.6644 0.4833; 0.8370 0.9201 0.4828; 0.6888 0.5095 0.7174; 0.8320 0.7590 0.7159; 0.6582 0.6530 0.9692; 0.8552 0.9348 0.9728"}}, "run_times": ["one route's r²SCAN+rVV10 relaxations and elastic bands in our DFT code, with starts and steps from PET-MAD (96 atoms): 939 s on 8 vCPUs (Intel Xeon).", "a search for paths with PET-MAD, and its r²SCAN+rVV10 saddles in our DFT code, 2 runs (96 atoms): 2,040 to 3,797 s each on 16 vCPUs (AMD EPYC, Intel Xeon).", "r²SCAN+rVV10 single points in our DFT code, with a search for lower electronic states and Bader charges (96 atoms): 418 s on 8 vCPUs (AMD EPYC 9755).", "the phases, bands and saddle relaxed again in r²SCAN, in our DFT code, with steps from PET-MAD (96 atoms): 469 s on 8 vCPUs (AMD EPYC).", "r²SCAN single points in our DFT code, with a search for lower electronic states (96 atoms): 295 s on 8 vCPUs (Intel Xeon).", "the phases, bands and saddle relaxed again in PBEsol, in our DFT code, with steps from PET-MAD (96 atoms): 626 s on 8 vCPUs (Intel Xeon).", "PBEsol single points in our DFT code, with a search for lower electronic states (96 atoms): 60 s on 8 vCPUs (AMD EPYC).", "the phases, bands and saddle relaxed again in LDA, in our DFT code, with steps from PET-MAD (96 atoms): 430 s on 8 vCPUs (AMD EPYC).", "LDA single points in our DFT code, with a search for lower electronic states (96 atoms): 62 s on 8 vCPUs (AMD EPYC).", "HSE06 single points in our DFT code, with a search for lower electronic states (96 atoms): 1,235 s on 16 vCPUs (AMD EPYC).", "r²SCAN+rVV10 single points in our DFT code, with a search for lower electronic states and Berry phases (96 atoms): 302 s on 8 vCPUs (Intel Xeon).", "r²SCAN single points in our DFT code, with a search for lower electronic states and Berry phases (96 atoms): 268 s on 8 vCPUs (Intel Xeon).", "PBEsol single points in our DFT code, with a search for lower electronic states and Berry phases (96 atoms): 175 s on 8 vCPUs (AMD EPYC).", "LDA single points in our DFT code, with a search for lower electronic states and Berry phases (96 atoms): 118 s on 8 vCPUs (AMD EPYC)."]}